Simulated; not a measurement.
{"formula": "HoIr2", "space_group": "Fd-3m", "property": "surface energy and work function", "of": {"face": "(1 0 0)", "terminations": ["Ho, with 2 Ir at 0.94 Å beneath it as cut", "2 Ir, with Ho at 0.94 Å beneath it as cut"]}, "method": {"name": "r²SCAN on a slab", "program": "our DFT code", "known_error": "In our r²SCAN tests, work functions were 0.2 eV too low on average and up to 0.7 (37 faces of 16 crystals), and five elements' mean surface energies within 21% of measurement; compounds' are untested."}, "notes": ["The surface stress is rough: in our test on one face of a metal, it went from 0.8 to 1.9 N/m with the mesh and the thickness.", "The cut breaks 35.5 Ho–Ir (3.11 Å), 14.2 Ir–Ir (2.65 Å) and 7.1 Ho–Ho (3.25 Å) bonds per nm², for the two new faces together.", "The slab's two sides differ, so its energy and stress are their means, and any pair of numbers is in the order of the terminations.", "The slab is bare and stoichiometric. A learned potential (PET-OMat) chose its cut and starting positions, from which r²SCAN relaxed it, with its middle held. A reconstruction may have been missed, and no other thickness was tried.", "The values leave out spin–orbit coupling.", "The remaining notes are on the crystal's structure and ground state.", "Ho is calculated as trivalent, with its 4f electrons held in the core, so their moment and levels are left out. Its PAW file is pslibrary's, regenerated with an added f projector that was set by agreement with VASP.", "The ground state's values with spin–orbit coupling are our DFT code's without it, plus the changes that VASP finds in r²SCAN, since our DFT code can't add it with our PAW files that hold 4f electrons in the core."], "values": {"mean_surface_energy_J_per_m2": 2.26, "work_function_eV": [3.3, 4.7], "mean_tensile_surface_stress_averaged_over_directions_N_per_m": 2.5, "outer_atoms_move_out_from_slab_middle_A": [{"Ho": -0.17}, {"Ir": -0.19}]}, "structure": {"origin_choice": 2, "cell": {"a": 7.507}, "sites": [["Ho", "8a", 0.125, 0.125, 0.125], ["Ir", "16d", 0.5, 0.5, 0.5]], "relaxed_in": "r²SCAN", "starting_structure": "a measured one from the Crystallography Open Database", "slab": {"atoms": 24, "thickness_A": 15.0, "surface_cell": {"a": 5.31, "b": 5.31, "gamma": 90.0}}}, "ground_state": {"method": "r²SCAN", "program": "our DFT code", "energy_above_hull_meV_per_atom": 0, "magnetic_order_without_4f_moments": "none"}, "notes_on_the_results": {"notes": ["Another cut of this face gives 2.22 J/m².", "Another cut of this face gives 2.15 J/m².", "The remaining notes are on the crystal's structure and ground state.", "Spin–orbit coupling takes the ground state's density of states at the Fermi level from 0.52 to 0.64 per eV per atom."]}, "run_times": {"this_property": ["The learned potential PET-OMat, first guess at the structure, which DFT may not use (6 atoms): 10 s on 4 vCPUs (Intel Xeon).", "The learned potential PET-OMat, screening and relaxations of candidate slabs, 3 runs (at most 112 atoms): from 31 s (1 face) to 99 s (7 faces) on 16 vCPUs (AMD EPYC), summing to 3.0 min.", "Our DFT code, r²SCAN relaxation in a fixed cell, 8 runs (cell with vacuum): from 27 s (48 atoms, 25 k-points, 6 steps) to 3.7 min (48 atoms, 28 k-points, 5 steps) on 16 vCPUs, summing to 13 min.", "Our DFT code, r²SCAN single point, 12 runs: from 42 s (24 atoms, 121 k-points, cell with vacuum) to 4.1 min (48 atoms, 66 k-points, cell with vacuum) on 16 vCPUs, summing to 24 min.", "Our DFT code, r²SCAN single point, 3 runs (6 atoms): from 58 s (1,815 k-points) to 1.8 min (1,914 k-points) on 4 vCPUs (Intel Xeon), summing to 3.9 min.", "Together these used 11 vCPU-hours.", "These runs were for 8 cuts of its faces together."]}}